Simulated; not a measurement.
{"formula": "PdCu4Ga", "space_group": "P-3m1", "property": "relaxed structure and formation energy", "method": {"name": "r²SCAN", "program": "dft", "known_error": "On alloys and other crystals with few anions or none in our tests, it missed measured formation enthalpies by 0.05 eV per atom and volumes by 1.5% on average. Its competing phases and elements may have used any of our builds. Put on one zero, their energies agreed within 0.13 meV per atom in nine of ten, but about one magnetic run in fifty ended in another state."}, "notes": ["A learned potential took the relaxation's first steps, and DFT finished it. No distortion of lower symmetry was looked for, except any that an order of spins or orbitals brings, so the crystal may be unstable against one.", "The hull is built from a list of measured and predicted phases of these elements, in the same method. Most of those were relaxed by a learned potential and then loosely by DFT, which in a few left the potential's cell as it was.", "In our tests the cohesive energies of 22 transition metals missed by 0.4 eV per atom on average, and a compound carries its elements' errors in proportion.", "The states at the Fermi level are averaged over about 0.1 eV.", "A label such as Cu1 counts that element's sites, in the structure's order.", "The formation energy is relative to fcc Pd (ferromagnetic in r²SCAN, unlike the real metal; the moments lower that metal by about 10 meV per Pd atom), fcc Cu and α-Ga.", "Our list of phases has no other structure of this formula, so none was compared."], "values": {"formation_energy_eV_per_atom": -0.136, "energy_above_hull_meV_per_atom": 83, "cohesive_energy_eV_per_atom": 3.89, "band_gap_eV": 0.0, "states_at_fermi_level_per_eV_per_atom": 0.32, "unenhanced_sommerfeld_coefficient_mJ_per_K2_per_mol_of_atoms": 0.75, "density_g_per_cm3": 9.49, "volume_Å3_per_atom": 12.55, "magnetic_order": "none", "dimensions_of_bonding": 3, "is_polar": false, "nearest_neighbours_Å": {"Cu–Cu": 2.47, "Pd–Ga": 2.53}, "neighbours": {"Pd": "2 Ga at 2.53 Å and 12 Cu (6 at 2.58 and 6 at 2.87 Å)", "Cu1": "5 Cu (3 at 2.47, 1 at 2.51 and 1 at 2.55 Å), 3 Pd at 2.58 Å and 3 Ga at 2.86 Å", "Cu2": "5 Cu (3 at 2.47, 1 at 2.51 and 1 at 2.55 Å), 3 Ga at 2.57 Å and 3 Pd at 2.87 Å", "Ga": "2 Pd at 2.53 Å and 12 Cu (6 at 2.57 and 6 at 2.86 Å)"}, "lowest_mixture_of_other_formulas": [{"formula": "Cu", "share_of_atoms": 0.667}, {"formula": "PdGa", "space_group": "P2_13", "share_of_atoms": 0.333, "formation_energy_eV_per_atom": -0.656, "structure_is_from": "the Materials Project"}], "energy_above_that_mixture_meV_per_atom": 83}, "structure": {"cell": {"a": 4.147, "c": 5.055}, "sites": [["Pd", "1a", 0, 0, 0], ["Cu", "2d", "1/3", "2/3", 0.1909], ["Cu", "2d", "1/3", "2/3", 0.687], ["Ga", "1b", 0, 0, 0.5]], "relaxed_in": "r²SCAN", "before_relaxation": {"source": "a calculated one from the Alexandria database", "space_group": "P-3m1", "cell": {"a": 4.192, "c": 5.147}, "sites": [["Pd", "1a", 0, 0, 0], ["Cu", "2d", "1/3", "2/3", 0.1905], ["Cu", "2d", "1/3", "2/3", 0.6883], ["Ga", "1b", 0, 0, 0.5]]}}, "notes_on_the_results": {"notes": ["No lower state came from starting with parallel or opposed spins."]}, "run_times": {"relaxation_and_ground_state": ["The learned potential PET-MAD, first guess at the structure, which DFT may not use (6 atoms): 15 s on 4 vCPUs (AMD EPYC).", "r²SCAN single point, 9 runs: from 6 s (6 atoms, 525 k-points, light settings) to 16 s (12 atoms, 243 k-points, spin-polarised, light settings) on 4 vCPUs (Intel Xeon), summing to 83 s.", "r²SCAN single point, 2 runs (12 atoms, 288 k-points, spin-polarised, light settings): 12 to 13 s each on 16 vCPUs (AMD EPYC).", "r²SCAN relaxation (6 atoms, 486 k-points, 5 steps): 17 s on 4 vCPUs (AMD EPYC).", "r²SCAN single point with band energies (6 atoms, 800 k-points, bands at 330 k-points): 12 s on 4 vCPUs (AMD EPYC).", "Together these used 15 vCPU-minutes."]}}